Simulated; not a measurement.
{"formula": "CsBeCrSe3", "space_group": "Cmcm", "property": "electric field gradients and quadrupole couplings", "method": {"name": "r²SCAN+rVV10", "program": "dft", "known_error": "In our tests on 74 crystals, none a known magnet or with a U, 83 quadrupole couplings lay typically 10% from the measured ones, but small ones can be far off, and in four salts with nearly degenerate d orbitals Fe's Mössbauer splittings were mostly 1.6 to 3 times too large."}, "notes": ["The gradients are for atoms at rest. Vzz is the tensor's principal value of largest size. A coupling is the size of eQVzz/h, for the isotope's tabulated quadrupole moment Q (Stone, IAEA, INDC(NDS)-0833, 2021). A site's number counts its element's sites in the structure's order.", "The gradients are those of the magnetic state, whose order, uneven filling of the orbitals or slight distortion can give a site a gradient or an asymmetry that the structure's symmetry forbids. Where it makes a site's atoms differ, the largest is given. An NQR line leaves out the hyperfine field of that order, which would split it.", "The remaining notes are on the crystal's structure and ground state.", "Without a U, the gap in r²SCAN+rVV10 of a compound with moments on an open d shell can be several times too narrow.", "r²SCAN+rVV10 can choose the wrong magnetic order, or give one to a crystal that really has none."], "caution": "Some of these results are doubtful; see the notes after them.", "values": {"sites": {"Cs": {"Vzz_1e21_V_per_m2": 9.52, "asymmetry": 0.82, "isotope": "133Cs", "quadrupole_coupling_size_MHz": 0.789, "highest_NQR_line_MHz": 0.157}, "Be": {"Vzz_1e21_V_per_m2": -0.2, "asymmetry": 0.65, "Vzz_axis": "along c", "isotope": "9Be", "quadrupole_coupling_size_MHz": 0.257, "highest_NQR_line_MHz": 0.137}, "Cr": {"Vzz_1e21_V_per_m2": 3.15, "asymmetry": 0.34, "isotope": "53Cr", "quadrupole_coupling_size_MHz": 11.4, "highest_NQR_line_MHz": 5.83}, "Se1": {"Vzz_1e21_V_per_m2": 11.1, "asymmetry": 0.82}, "Se2": {"Vzz_1e21_V_per_m2": 4.16, "asymmetry": 0.64}}}, "structure": {"cell": {"a": 3.757, "b": 15.751, "c": 9.883}, "sites": [["Cs", "4c", 0, 0.2575, 0.25], ["Be", "4c", 0, 0.5347, 0.25], ["Cr", "4a", 0, 0, 0], ["Se", "4c", 0, 0.9501, 0.25], ["Se", "8f", 0, 0.3952, 0.5561]], "relaxed_in": "r²SCAN+rVV10", "starting_structure": "a calculated one from the Open Quantum Materials Database"}, "ground_state": {"method": "r²SCAN+rVV10", "program": "dft", "energy_above_hull_meV_per_atom": 0, "magnetic_order": "antiferromagnetic"}, "notes_on_the_results": {"notes": ["Where the asymmetry is near 1, Vzz's sign and axis say little."]}, "run_times": {"this_property": ["r²SCAN+rVV10 single point with electric field gradients (12 atoms, 144 k-points, spin-polarised): 37 s on 16 vCPUs (Intel Xeon)."]}}